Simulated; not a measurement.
{"formula": "K2NiCl6", "space_group": "Fm-3m", "property": "band gap", "method": {"name": "HSE06, without phonons or spin–orbit coupling, but for the values that name the coupling", "program": "dft", "known_error": "In our tests on eight compounds of Cr, Fe, Co or Ni without moments, HSE06's gap was always wider than the measured one, by 0.5 to 2.3 eV, about as much as it lay above plain r²SCAN's."}, "notes": ["If this gap lies between the filled and the empty d levels of Ni, HSE06 may overstate it, since in pyrite it sets such levels over 1 eV farther apart than GW does (Zhang and Jiang, 2021, Front. Chem. 9, 747972)."], "values": {"band_gap_eV": 1.51, "gap_type": "indirect, but nearly direct", "valence_top_at": "Γ", "conduction_bottom_at": "X", "least_direct_gap_eV": 1.54, "least_direct_gap_at": "X", "band_gap_with_spin_orbit_eV": 1.49}, "structure": {"cell": {"a": 9.455}, "sites": [["K", "8c", 0.25, 0.25, 0.25], ["Ni", "4a", 0, 0, 0], ["Cl", "24e", 0.2354, 0, 0]], "relaxed_in": "r²SCAN+U+rVV10 (U = 2.4 eV on Ni)", "starting_structure": "a calculated one from the Alexandria database"}, "ground_state": {"method": "r²SCAN+U+rVV10", "program": "dft", "energy_above_hull_meV_per_atom": 72, "band_gap_eV": 0.55, "magnetic_order": "none"}, "notes_on_the_results": {"notes": ["The gap with spin–orbit coupling is HSE06's, less the 0.02 eV that the coupling takes from the gap in r²SCAN on this structure."]}, "run_times": {"this_property": ["HSE06 single point (9 atoms, 4×4×4 k-mesh): 14 s on 16 vCPUs (Intel Xeon).", "r²SCAN single point, 2 runs (9 atoms): 6 s (4×4×4 k-mesh) and 11 s (6×6×6 k-mesh) on 4 vCPUs (Intel Xeon).", "r²SCAN single point with band energies, 2 runs (9 atoms, 5×5×5 k-mesh): 8 s (bands at 5 k-points) and 10 s (bands at 29 k-points) on 4 vCPUs (Intel Xeon).", "r²SCAN+SOC single point with band energies (9 atoms, 4×4×4 k-mesh, with a search for the band edges over many further k-points): 8 s on 16 vCPUs (Intel Xeon).", "Together these used 8.2 vCPU-minutes.", "Of these, the runs added for a hybrid functional (methods run: HSE06) used 3.7 vCPU-minutes.", "Of these, the runs added for a study of the band edges with spin–orbit coupling (methods run: r²SCAN, r²SCAN+SOC) used 4.5 vCPU-minutes.", "A calculation may also rest on runs that weren't added for it."]}}